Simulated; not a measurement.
{"formula": "Co3Rh2Ga8", "space_group": "Cmmm", "property": "electric field gradients and quadrupole couplings", "method": {"name": "r²SCAN", "program": "dft", "known_error": "In our tests on 74 crystals, 83 quadrupole couplings of various elements lay typically 10% from the measured ones, and within 25% four times in five, though small ones can be far off."}, "notes": ["The gradients are for atoms at rest. Vzz is the tensor's principal value of largest size. A coupling is the size of eQVzz/h, for the isotope's tabulated quadrupole moment Q (Stone, IAEA, INDC(NDS)-0833, 2021). A site's number counts its element's sites in the structure's order.", "The remaining notes are on the crystal's structure and ground state.", "r²SCAN puts the magnetic metals Cr, Fe and Co too low in energy beside many of their compounds, so one that has been made can seem unstable, most of all where that element is among its competing phases."], "caution": "Some of these results are doubtful; see the notes after them.", "values": {"sites": {"Co1": {"Vzz_1e21_V_per_m2": 0.99, "asymmetry": 0.11, "isotope": "59Co", "quadrupole_coupling_size_MHz": 10.1, "highest_NQR_line_MHz": 2.15}, "Co2": {"Vzz_1e21_V_per_m2": 1.01, "asymmetry": 0.63, "isotope": "59Co", "quadrupole_coupling_size_MHz": 10.3, "highest_NQR_line_MHz": 2.11}, "Rh": {"Vzz_1e21_V_per_m2": -4.04, "asymmetry": 0.09}, "Ga1": {"Vzz_1e21_V_per_m2": -4.38, "asymmetry": 0.95, "Vzz_axis": "along c", "isotope": "69Ga", "quadrupole_coupling_size_MHz": 18.1, "highest_NQR_line_MHz": 10.3}, "Ga2": {"Vzz_1e21_V_per_m2": 3.64, "asymmetry": 1.0, "isotope": "69Ga", "quadrupole_coupling_size_MHz": 15.0, "highest_NQR_line_MHz": 8.68}, "Ga3": {"Vzz_1e21_V_per_m2": 5.21, "asymmetry": 0.93, "Vzz_axis": "towards a neighbouring Rh", "isotope": "69Ga", "quadrupole_coupling_size_MHz": 21.5, "highest_NQR_line_MHz": 12.2}}}, "structure": {"cell": {"a": 8.005, "b": 11.67, "c": 4.033}, "sites": [["Co", "2a", 0, 0, 0], ["Co", "4h", 0.2392, 0, 0.5], ["Rh", "4i", 0, 0.2447, 0], ["Ga", "4j", 0, 0.1244, 0.5], ["Ga", "4j", 0, 0.3869, 0.5], ["Ga", "8p", 0.2366, 0.3832, 0]], "relaxed_in": "r²SCAN", "starting_structure": "a calculated one from the Alexandria database"}, "ground_state": {"method": "r²SCAN", "program": "dft", "energy_above_hull_meV_per_atom": 65, "magnetic_order": "none"}, "notes_on_the_results": {"notes": ["By Löwdin's projections, Ga1's p orbital along the axis of Vzz holds 0.79 electrons, and the two across it 0.69 each on average; Ga2's p orbital along the axis of Vzz holds 0.65 electrons, and the two across it 0.72 each on average; Ga3's p orbital along the axis of Vzz holds 0.64 electrons, and the two across it 0.74 each on average. These counts move charge from anions to cations, so they compare only between sites with like neighbours, and to about 0.03 electron. In our tests an imbalance of under 0.2 electron followed the gradient poorly.", "At Co1, Co2 and Rh, a coarser mesh of k-points may change the gradient by up to a quarter, or by 0.04 × 10²¹ V/m² where it is small.", "Where the asymmetry is near 1, Vzz's sign and axis say little."]}, "run_times": {"this_property": ["r²SCAN single point with electric field gradients (13 atoms, 960 k-points): 15 s on 16 vCPUs (AMD EPYC).", "r²SCAN single point with electric field gradients (13 atoms, 432 k-points): 79 s on 4 vCPUs (Intel Xeon).", "r²SCAN single point (13 atoms, 432 k-points): 91 s on 4 vCPUs (Intel Xeon).", "Together these used 15 vCPU-minutes."]}}